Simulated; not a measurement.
{"formula": "ZrMn5Al", "space_group": "Pnma", "property": "relaxed structure and formation energy", "method": {"name": "r²SCAN", "program": "dft", "known_error": "On magnetic metals in our tests, it missed measured formation enthalpies by 0.08 eV per atom and volumes by 2% on average. Its competing phases and elements may have used any of our builds. Put on one zero, their energies agreed within 0.13 meV per atom in nine of ten, but about one magnetic run in fifty ended in another state."}, "notes": ["A learned potential took the relaxation's first steps, and DFT finished it. No distortion of lower symmetry was looked for, except any that an order of spins or orbitals brings, so the crystal may be unstable against one.", "The hull is built from a list of measured and predicted phases of these elements, in the same method. Most of those were relaxed by a learned potential and then loosely by DFT, which in a few left the potential's cell as it was.", "In our tests the cohesive energies of 22 transition metals missed by 0.4 eV per atom on average, and a compound carries its elements' errors in proportion.", "The states at the Fermi level are averaged over about 0.1 eV.", "A label such as Mn1 counts that element's sites, in the structure's order.", "The formation energy is relative to ω-Zr (lower in r²SCAN than its usual form), antiferromagnetic δ-Mn (lower in r²SCAN than its usual form) and fcc Al.", "Our list of phases has no other structure of this formula, so none was compared.", "A non-collinear magnetic order, of which none was calculated, may be lower.", "r²SCAN can give a metal moments that are too large, or that the real one lacks, and can choose the wrong order.", "r²SCAN's large moments on Mn made several metals' volumes over 5% too large in our tests."], "caution": "Some of these results are doubtful; see the notes after them.", "values": {"formation_energy_eV_per_atom": -0.101, "energy_above_hull_meV_per_atom": 83, "cohesive_energy_eV_per_atom": 3.73, "band_gap_eV": 0.0, "states_at_fermi_level_per_eV_per_atom": 0.53, "unenhanced_sommerfeld_coefficient_mJ_per_K2_per_mol_of_atoms": 1.25, "density_g_per_cm3": 6.23, "volume_Å3_per_atom": 14.97, "magnetic_order": "ferrimagnetic", "kind_of_order_is_decided_in_this_method": true, "net_moment_μB_per_formula_unit": 2.06, "dimensions_of_bonding": 3, "is_polar": false, "nearest_neighbours_Å": {"Mn–Mn": 2.42, "Mn–Al": 2.6, "Zr–Mn": 2.9}, "neighbours": {"Zr": "15 Mn at 2.90 to 3.41 Å and 2 Al at 3.06 and 3.07 Å", "Mn1": "8 Mn at 2.43 to 2.95 Å, 1 Al at 2.77 Å and 3 Zr (2 at 2.91 and 1 at 3.01 Å)", "Mn2": "7 Mn at 2.42 to 2.67 Å, 2 Al at 2.74 Å and 3 Zr (2 at 3.17 and 1 at 3.38 Å) [distorted icosahedron]", "Mn3": "7 Mn at 2.53 to 3.25 Å, 3 Al (1 at 2.60 and 2 at 2.97 Å) and 3 Zr (1 at 2.90 and 2 at 2.92 Å)", "Mn4": "7 Mn at 2.42 to 2.67 Å, 2 Al at 2.65 and 2.75 Å and 3 Zr (1 at 3.09, 1 at 3.12 and 1 at 3.41 Å) [distorted icosahedron]", "Al": "10 Mn at 2.60 to 2.97 Å and 2 Zr at 3.06 and 3.07 Å"}, "lowest_mixture_of_other_formulas": [{"formula": "Mn", "share_of_atoms": 0.571}, {"formula": "ZrMnAl", "space_group": "Cmcm", "share_of_atoms": 0.429, "formation_energy_eV_per_atom": -0.431, "structure_is_from": "our own calculations"}], "energy_above_that_mixture_meV_per_atom": 83}, "structure": {"cell": {"a": 8.005, "b": 5.003, "c": 10.467}, "sites": [["Zr", "4c", 0.2377, 0.25, 0.076], ["Mn", "4c", 0.0949, 0.25, 0.5145], ["Mn", "4c", 0.1931, 0.25, 0.7549], ["Mn", "4c", 0.4492, 0.25, 0.5915], ["Mn", "8d", 0.0628, 0.0046, 0.3157], ["Al", "4c", 0.3665, 0.25, 0.3511]], "relaxed_in": "r²SCAN", "before_relaxation": {"source": "a calculated one from the Alexandria database", "space_group": "Pnma", "cell": {"a": 7.95, "b": 4.686, "c": 10.023}, "sites": [["Zr", "4c", 0.2386, 0.25, 0.0596], ["Mn", "4c", 0.089, 0.25, 0.5317], ["Mn", "4c", 0.1919, 0.25, 0.7496], ["Mn", "4c", 0.4497, 0.25, 0.603], ["Mn", "8d", 0.0712, 0.019, 0.3131], ["Al", "4c", 0.3654, 0.25, 0.3595]]}}, "notes_on_the_results": {"notes": ["Against the structure on which the magnetic orders were first compared, the lowest one's relaxation strains the crystal by up to 1.5% and shifts atoms by up to 0.15 Å."]}, "run_times": {"relaxation_and_ground_state": ["The learned potential PET-OMat, first guess at the structure, which DFT may not use (28 atoms): 5 s on 4 vCPUs (AMD EPYC).", "r²SCAN single point (28 atoms, 45 k-points, spin-polarised): 3.3 min on 16 vCPUs (AMD EPYC).", "r²SCAN single point, 2 runs (28 atoms, 90 k-points, spin-polarised, light settings): 13 to 14 min each on 32 vCPUs (Intel Xeon).", "r²SCAN relaxation, 9 runs (28 atoms, spin-polarised): from 42 s (96 k-points, 10 steps) to 6.0 min (96 k-points, 7 steps) on 16 vCPUs, summing to 23 min.", "r²SCAN single point, 92 runs (spin-polarised): from 10 s to 2.4 min (both of those: 28 atoms, 90 k-points, light settings) on 16 vCPUs, summing to 80 min.", "r²SCAN single point, with its SCF unconverged, 2 runs (28 atoms, 90 k-points, spin-polarised, light settings): 11 to 12 min each on 16 vCPUs (Intel Xeon).", "r²SCAN single point with band energies (28 atoms, 216 k-points, bands at 129 k-points, spin-polarised): 3.0 min on 16 vCPUs (Intel Xeon).", "Together these used 50 vCPU-hours."]}}